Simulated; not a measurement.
{"formula": "Pd2Sn4Sb", "space_group": "R-3m", "property": "orbital make-up of the electronic states", "method": {"name": "r²SCAN, with Löwdin's projections of the states", "program": "our DFT code", "known_error": "In our tests on 61 crystals, our DFT code and VASP agreed within 0.05 eV on a centre and 1 point on a share nine times in ten, but another choice of orbitals often changes a share by 10 to 60% of itself, and typically moves a centre by 0.1 eV, or by 0.3 for an early metal's d and 0.7 for a metal's p."}, "notes": ["Our DFT code projects the states on free atoms' orbitals, made orthogonal by Löwdin's method, and our own script averages over energy, so counts and shares are approximate.", "A shell's centre is the mean energy of the middle 80% of its filled states, over all its element's atoms, and its marks are the means around their 10% and 90% points. Its count includes its share of the bonds, so a formally empty shell has one too.", "Energies are from the Fermi level, and states are counted down to −12 eV, or −17 for Sn 5s, Sn 5p, Sb 5s and Sb 5p. A shell may have gaps between its marks, so its centre is a mean and needn't be a level. Weight in a distant band can pull a mark far out, and the centre too.", "Densities of states are of both spins, and are converged to about 5%, except beside narrow peaks and in dips. Those at the Fermi level are averaged over about 0.1 eV, so beside a steep edge they take in its tail.", "The rest of the states lies in shells that aren't named, such as most elements' outer s, or in no orbital, as between the atoms. Most metals' empty p shells aren't projected on, so their neighbours' counts and shares take in part of that weight.", "These states are calculated without spin–orbit coupling, which would split Sb 5p and Sn 5p."], "structure": {"cell": {"a": 4.524, "c": 28.577}, "sites": [["Pd", "6c", 0, 0, 0.1031], ["Sn", "6c", 0, 0, 0.1998], ["Sn", "6c", 0, 0, 0.3952], ["Sb", "3a", 0, 0, 0]], "relaxed_in": "r²SCAN", "starting_structure": "a calculated one from the Alexandria database"}, "values": {"filled_shells": {"Pd 4d": {"electrons_per_atom": 9.3, "centre_eV": -3.71, "lower_mark_eV": -5.3, "upper_mark_eV": -2.2}, "Sn 5s": {"electrons_per_atom": 1.5, "centre_eV": -7.2, "lower_mark_eV": -10.0, "upper_mark_eV": -1.6}, "Sn 5p": {"electrons_per_atom": 2.4, "centre_eV": -3.52, "lower_mark_eV": -8.1, "upper_mark_eV": -0.7}, "Sb 5s": {"electrons_per_atom": 1.7, "centre_eV": -9.19, "lower_mark_eV": -11.2, "upper_mark_eV": -2.8}, "Sb 5p": {"electrons_per_atom": 3.2, "centre_eV": -3.31, "lower_mark_eV": -7.2, "upper_mark_eV": -0.7}}, "states_at_the_fermi_level_per_eV_per_atom": 0.48, "mean_states_per_eV_per_atom_in_ranges_from_the_fermi_level": {"−1.5 to 0 eV": 0.42, "−0.3 to 0 eV": 0.47, "0 to 0.3 eV": 0.45, "0 to 1.5 eV": 0.43}, "shares_at_the_fermi_level_percent": {"Sn 5p": 47, "Sb 5p": 16, "Sn 5s": 15, "Pd 4d": 14, "Sb 5s": 2, "the rest": 5}, "states_at_the_fermi_level_per_eV_per_atom_of_its_element": {"Pd 4d": 0.24, "Sn 5s": 0.13, "Sn 5p": 0.39, "Sb 5s": 0.077, "Sb 5p": 0.54}}, "ground_state": {"method": "r²SCAN", "program": "our DFT code", "energy_above_hull_meV_per_atom": 77, "magnetic_order": "none"}, "notes_on_the_results": {"notes": ["Within 1.5 eV of the Fermi level the density of states, per eV and atom and averaged over about 0.1 eV, is highest (0.50) at the upper end of that range. Within 1.5 eV of the Fermi level it is lowest (0.33) at +1.00 eV."]}, "run_times": {"this_property": ["Our DFT code, r²SCAN single point with density of states (7 atoms, 9×9×9 k-mesh, 17×17×17 k-mesh for the density of states): 28 s on 16 vCPUs (AMD EPYC)."]}}